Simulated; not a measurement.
{"formula": "Ca3Rh7B2", "space_group": "R-3m", "property": "optical response and colour of a metal", "method": {"name": "r²SCAN", "program": "dft", "known_error": "In our tests on 21 metals, its reflectance near 633 nm missed the measured one by 4 percentage points in the median, but by 19 to 28 in copper, TiN and AuAl₂, and in an earlier test by 38 in VN."}, "notes": ["The spectrum is that of independent particles, without local fields or spin–orbit coupling. The free electrons' damping isn't calculated, but taken as 0.1 eV. The transitions between bands are smeared by 0.1 eV, and their lifetimes, which would smooth peaks and dips, are left out.", "A reflectance is a flat surface's at normal incidence, and the colour is that of its mirror reflection in daylight. They and ε are means over polarisations. The film is free-standing and has that mean ε, and the sunlight is AM1.5G. The sphere is far smaller than the wavelength, and a value for a range is a mean over photon energy.", "The lowest plasmon is taken as the first energy at which ε₁ rises through zero with an ε₂ under 2, or under 5 if that zero is sharp. The strongest peak of energy loss can lie far higher. Over 8 eV ε₁ often grazes zero, so the plasmon can be many eV wide, and another zero could have counted. Its energy hasn't been tested against measurement."], "values": {"unscreened_plasma_energy_of_free_electrons_eV": 3.55, "least_unscreened_plasma_energy_over_polarisations_eV": 3.08, "polarisation_of_plasmon_and_onset": "along c", "lowest_plasmon_eV": 10.15, "interband_onset_eV": null, "reflectance_percent": {"450 nm": 51, "550 nm": 64, "633 nm": 69, "650 nm": 70}, "permittivity_at_633_nm": {"ε1": -13, "ε2": 17}, "interband_ε2": {"0.5 eV": 109, "0.75 eV": 86, "1 eV": 45, "1.25 eV": 39, "1.5 eV": 28, "2 eV": 16, "3 eV": 10, "5 eV": 6.6}, "plasmonic_quality_−ε1/ε2_at_633_nm": 0.75, "colour_CIELAB": {"L*": 84, "a*": 1, "b*": 12, "C*": 12}, "sunlight_absorbed_by_an_opaque_piece_percent": 32, "daylight_through_a_10_nm_film_percent": 31, "width_of_hyperbolic_range_eV": 0.0, "absorption_of_a_small_sphere_in_water_um2_per_um3": {"400 to 700 nm": 21, "700 to 1350 nm": 3.5}, "mean_interband_ε2_from_800_to_2500_nm": 57}, "structure": {"cell": {"a": 5.394, "c": 22.228}, "sites": [["Ca", "3a", 0, 0, 0], ["Ca", "6c", 0, 0, 0.1421], ["Rh", "3b", 0, 0, 0.5], ["Rh", "18h", 0.1648, 0.8352, 0.4002], ["B", "6c", 0, 0, 0.333]], "relaxed_in": "r²SCAN", "starting_structure": "a calculated one from the Alexandria database"}, "ground_state": {"method": "r²SCAN", "program": "dft", "energy_above_hull_meV_per_atom": 36, "magnetic_order": "none"}, "notes_on_the_results": {"notes": ["The free electrons' plasma energy is 3.55 eV (3.1 across c and 4.3 along c). The plasmon is given for light polarised along c, where the crystal conducts best. That polarisation's ε₁ first rises through zero at 5.95 eV, but with an ε₂ of 4.2 that is too damped to count as a plasmon. With such a loss a zero counts only if its width is under a fifth of its energy, and this one's width is 3.73 eV. The lowest zero that is sharp, or has little loss, is the plasmon at 10.15 eV.", "For light polarised along c, the ε₂ of the transitions between bands is already over 1 at 0.3 eV, the lowest energy that is looked at, so no onset is given. A clear window, in which it stays under 1 just above the plasmon, is looked for only where the plasmon lies under 5 eV.", "At 633 nm, by axis, ε is −11 + 19i across c and −16 + 12i along c. Depending on the polarisation, it reflects 66% across c and 77% along c, a contrast of 11 points.", "The absorption of a small sphere of it in water has no strong, clear peak between 0.5 and 5 eV, but rises to 71 μm² per μm³ by 5 eV. The sphere's plasmon needs ε₁ near −3.5 and a small ε₂.", "From 5.96 eV to 6.44 eV, ε₁ is negative for one polarisation and positive for another, and that is the widest of several such stretches. But to count as hyperbolic it has to be larger in size than ε₂ in both, and no such range is 0.05 eV wide. Within that stretch it comes nearest at 6.16 eV, where ε is −1.6 + 4.9i across c and 0.26 + 4.6i along c."]}, "run_times": {"this_property": ["r²SCAN single point with independent-particle optics (12 atoms, 320 k-points, 186 bands, k·p interpolation between the k-points): 1.8 min on 4 vCPUs (AMD EPYC)."]}}